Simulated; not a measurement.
{"formula": "La2PdCu3Sn4", "space_group": "P-4m2", "property": "plasma frequency and Fermi velocity", "method": {"name": "r²SCAN", "program": "The DFT code and BoltzTraP2 26.3.1", "known_error": "In our tests on 28 metals, its plasma frequencies missed the measured ones by 13% in the median and were mostly too high, most of all in the magnets Fe and FeSn, at 1.7 and 2.6 times the measured."}, "notes": ["BoltzTraP2 interpolated the bands from 3969 irreducible k-points. The sums over the Fermi surface are at 300 K, without spin–orbit coupling. The plasma frequency is Drude's, unscreened. All electrons are taken to have one mean free path λ, which isn't calculated. Correlations that make electrons heavier are left out."], "values": {"plasma_frequency_eV": 4.28, "rms_fermi_velocity_1e5_m_per_s": 5.89, "resistivity_times_mean_free_path_1e-16_ohm_m2": 16.7, "lowest_plasma_frequency_eV": 3.49, "highest_plasma_frequency_eV": 4.62, "resistivity_times_mean_free_path_along_best_axis_1e-16_ohm_m2": 14.4, "resistivity_times_mean_free_path_along_worst_axis_1e-16_ohm_m2": 24.3}, "structure": {"cell": {"a": 4.55, "c": 10.54}, "sites": [["La", "2g", 0, 0.5, 0.242], ["Pd", "1a", 0, 0, 0], ["Cu", "1b", 0.5, 0.5, 0], ["Cu", "2g", 0, 0.5, 0.6301], ["Sn", "1c", 0.5, 0.5, 0.5], ["Sn", "1d", 0, 0, 0.5], ["Sn", "2g", 0, 0.5, 0.8723]], "relaxed_in": "r²SCAN", "starting_structure": "a calculated one from the Alexandria database"}, "ground_state": {"method": "r²SCAN", "program": "dft", "energy_above_hull_meV_per_atom": 13, "magnetic_order": "none"}, "notes_on_the_results": {"notes": ["The plasma frequency is 4.62 eV in the ab plane and 3.49 along c, with a root mean square of 4.28. On their own k-mesh, these sums have 0.44 states per eV and atom at the Fermi level.", "The resistivity times λ is 14.4 × 10⁻¹⁶ Ω m² in the ab plane and 24.3 along c, with a harmonic mean of 16.7."]}, "run_times": {"this_property": ["r²SCAN single point with band energies (10 atoms, 196 k-points, bands at 42 k-points): 29 s on 4 vCPUs (AMD EPYC).", "r²SCAN single point with band energies, 14 runs (10 atoms, 196 k-points): from 13 s (bands at 105 k-points) to 49 s (bands at 992 k-points) on 16 vCPUs (AMD EPYC), summing to 8.5 min.", "BoltzTraP2, band interpolation and Boltzmann transport, 5 runs (10 atoms): from 3 s (4 bands, 42 irreducible k-points) to 22 s (5 bands, 1,507 irreducible k-points) on 4 vCPUs (AMD EPYC), summing to 40 s.", "BoltzTraP2, band interpolation and Boltzmann transport (10 atoms, 5 bands, 3,969 irreducible k-points): 2.0 min on 32 vCPUs (AMD EPYC).", "Together these used 3.4 vCPU-hours."]}}